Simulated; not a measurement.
{"formula": "CeBr3", "space_group": "P6_3/m", "property": "Bader charges", "method": {"name": "r²SCAN+U (U = 1 eV on Ce), with Bader's analysis of the density", "program": "our DFT code", "known_error": "In our tests on over 100 crystals, our DFT code's and VASP's mean charges of an element differed by 0.01 e in the median, and by about 0.3 e at most, in perchlorates, where our DFT code's match a calculation with all the electrons."}, "notes": ["A Bader charge is not an oxidation state: in a salt it's usually smaller, and in an alloy it also counts how the atoms share the space.", "Our own script averages the atoms' charges, and gives any maximum of the density on a bond between two like atoms of a non-metal or metalloid to those atoms.", "The remaining notes are on the crystal's structure and ground state.", "In our tests on UO₂, CeO₂ and CeF₃, the gap in r²SCAN+U was about 1 to 3 eV too narrow (against the measured gaps in Chen and Kaltsoyannis, J. Phys. Chem. C 126, 11426, 2022; Lukens et al., Chemical Science, 2023; and Itoh et al., Journal of Luminescence, 2009).", "r²SCAN+U can choose the wrong magnetic order, or give one to a crystal that really has none."], "caution": "The crystal's structure or ground state is in some doubt; see the notes after the results.", "values": {"mean_charges_e": {"Ce": 2.02, "Br": -0.67}, "mean_basin_volumes_Å3": {"Ce": 20.2, "Br": 33.3}}, "structure": {"cell": {"a": 8.084, "c": 4.43}, "sites": [["Ce", "2c", "1/3", "2/3", 0.25], ["Br", "6h", 0.389, 0.0885, 0.25]], "relaxed_in": "r²SCAN+U (U = 1 eV on Ce)", "starting_structure": "a calculated one from the Materials Project"}, "ground_state": {"method": "r²SCAN+U", "program": "our DFT code", "energy_above_hull_meV_per_atom": 0, "magnetic_order": "ferromagnetic", "kind_of_order_is_decided_in_this_method": false}, "notes_on_the_results": {"notes": ["The basins leave out 4% of the cell, where the density is under 0.001 electrons per bohr³.", "The remaining notes are on the crystal's structure and ground state.", "The magnetic order is undecided, since the lowest states are too close to rank with confidence.", "The gap depends on the order: in r²SCAN+U and on the same k-points, another state, with opposed spins and no net moment, has a gap that is 0.09 eV wider."]}, "run_times": {"this_property": ["Our DFT code, r²SCAN+U single point with Bader charges (8 atoms, 250 k-points, spin-polarised): 2.1 min on 4 vCPUs (AMD EPYC)."]}}